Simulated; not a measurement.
{"formula": "AgCu2SnF8", "space_group": "C2/m", "property": "lattice thermal conductivity", "of": {"temperature_K": 600}, "method": {"name": "the phonons' Boltzmann equation by relaxation times, with three-phonon and isotope scattering but none by electrons or spins, and wave-like tunnelling between branches, on forces from r²SCAN", "program": "The DFT code and phono3py 4.13, with our own scripts for the force constants", "known_error": "In our tests near 300 K, some in PBEsol, crystals that were too anharmonic for this method or had imaginary modes came out at 0.3 to 4 times the measured value."}, "notes": ["The crystal is taken as perfectly ordered, and any mixing of its elements on one kind of site, as in a solid solution, would usually lower the conductivity, and greatly if their masses differ widely.", "An element's sites are numbered in the order in which the structure lists them.", "The supercells' electrons are smeared by 0.2 eV, which weakens any anomaly that comes from the Fermi surface.", "The values leave out spin–orbit coupling.", "The remaining notes are on the crystal's structure and ground state.", "Without a U, r²SCAN can turn an insulating oxide or halide with moments into a metal.", "r²SCAN can give a metal moments that are too large, or that the real one lacks, and can choose the wrong order."], "caution": "Some of these results are doubtful; see the notes after them.", "structure": {"cell": {"a": 7.096, "b": 6.8, "c": 7.127, "beta": 100.57}, "sites": [["Ag", "2a", 0, 0, 0], ["Cu", "4i", 0.4779, 0, 0.7753], ["Sn", "2c", 0, 0, 0.5], ["F", "4i", 0.2853, 0, 0.5341], ["F", "4i", 0.3205, 0, 0.005], ["F", "8j", 0.0176, 0.2029, 0.7016]], "relaxed_in": "r²SCAN", "starting_structure": "a calculated one from the Alexandria database"}, "values": {"conductivity_W_per_m_K": null}, "ground_state": {"method": "r²SCAN", "program": "dft", "energy_above_hull_meV_per_atom": 91, "magnetic_order": "ferromagnetic"}, "notes_on_the_results": {"notes": ["The conductivity isn't settled, since the fitted force constants give imaginary phonons, among them one of 15i cm⁻¹ at Γ, with 97% of its kinetic energy on F (51% on F3 and 35% on F1), so the crystal may be unstable at 0 K in this method, though the error from the fit or the k-points can be as large in a soft mode.", "With the imaginary modes simply left out, phono3py gives 0.69 W/(m K) at 600 K, as a mean over directions, with principal values from 0.57 to 0.92. That is by relaxation times and tunnelling, and without four-phonon scattering. It may be far off, and counts as no value. In our test in DFT, five real crystals with modes of up to 110i cm⁻¹ came out at 0.3 to 1.9 times their measured conductivities.", "The forces are those of the ferromagnetic state that was calculated, at 0 K. Heat that the spins carry is left out, and so is their scattering of phonons. That scattering would lower the lattice's part, above all where the spins are disordered. In r²SCAN the crystal has no gap, or one of under 0.1 eV. Heat that electrons carry, which is most of a good metal's, is left out, and so is their scattering of phonons. In our test, InAs, InSb and black phosphorus, whose calculated gaps are under 0.1 eV, came within 13% of their measured conductivities. Cu, TiC and θ-TaN came within 15% of the lattice's part in published calculations that have that scattering, but W was 4 times as high. Al was about 2 to 3.5 times as high as published even without it. TiN, HfN, TaC and NbC, which were checked for their high values, were 4 to 9 times as high as published lattice parts.", "Its harmonic spectrum, by frozen waves, leaves it unsettled whether any mode is imaginary. The lowest came out at 7i cm⁻¹ at Γ.", "The remaining notes are on the crystal's structure and ground state.", "The ground state's Fermi level lies about 0.3 eV above a gap of about 0.6 eV, with 1 electron between them for every 12 atoms."]}, "run_times": {"this_property": ["Drawing of randomly displaced supercells: 2 s on 4 vCPUs (Intel Xeon).", "r²SCAN single point, 122 runs (spin-polarised): from 28 s (48 atoms, 24 k-points) to 2.4 min (60 atoms, 30 k-points) on 16 vCPUs (AMD EPYC), summing to 2.1 h.", "phono3py, harmonic phonons, after a fit of force constants to given forces (12 atoms, 686 q-points): 56 s on 16 vCPUs (AMD EPYC).", "phono3py, phonon Boltzmann transport by relaxation times with three-phonon scattering, after a fit of force constants to given forces (12 atoms, 686 q-points): 3.5 min on 16 vCPUs (AMD EPYC).", "Together these used 35 vCPU-hours."]}}